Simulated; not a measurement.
{"formula": "BaSrYWO6", "space_group": "P-1", "property": "Bader charges", "method": {"name": "r²SCAN+U (U = 3 eV on W), with Bader's analysis of the density", "program": "our DFT code", "known_error": "In our tests on over 100 crystals, our DFT code's and VASP's mean charges of an element differed by 0.01 e in the median, and by about 0.3 e at most, in perchlorates, where our DFT code's match a calculation with all the electrons."}, "notes": ["A Bader charge is not an oxidation state: in a salt it's usually smaller, and in an alloy it also counts how the atoms share the space.", "Our own script averages the atoms' charges, and gives any maximum of the density on a bond between two like atoms of a non-metal or metalloid to those atoms.", "The values leave out spin–orbit coupling.", "The remaining notes are on the crystal's structure and ground state.", "The gap in r²SCAN+U may be too narrow, but a U on Mo or W can also open a gap in a crystal that is really a metal.", "The magnetic orders were compared without spin–orbit coupling, which is strong on W, and can change which is lowest.", "r²SCAN+U can choose the wrong magnetic order, or give one to a crystal that really has none.", "A U can give moments to a compound with one d electron that really has none, as it does the metal SrVO₃, and VO₂, whose ions really pair."], "caution": "The crystal's structure or ground state is in some doubt; see the notes after the results.", "values": {"mean_charges_e": {"Ba": 1.57, "Sr": 1.63, "Y": 2.2, "W": 2.87, "O": -1.38}, "mean_basin_volumes_Å3": {"Ba": 22.1, "Sr": 17.2, "Y": 11.9, "W": 9.5, "O": 14.0}}, "structure": {"cell": {"a": 5.879, "b": 5.874, "c": 8.397, "alpha": 90.49, "beta": 90.01, "gamma": 90.19}, "sites": [["Ba", "2i", 0.0113, 0.4962, 0.2524], ["Sr", "2i", 0.4807, 1.005, 0.7522], ["Y", "1a", 0, 0, 0], ["Y", "1h", 0.5, 0.5, 0.5], ["W", "1b", 0, 0, 0.5], ["W", "1e", 0.5, 0.5, 0], ["O", "2i", 0.0382, 0.0356, 0.7375], ["O", "2i", 0.2131, 0.7366, 0.512], ["O", "2i", 0.2421, 0.7002, 0.9894], ["O", "2i", 0.2591, 0.1975, 0.4641], ["O", "2i", 0.2985, 0.2266, 0.0363], ["O", "2i", 0.5201, 0.5554, 0.2374]], "relaxed_in": "r²SCAN+U (U = 3 eV on W)", "starting_structure": "a calculated one from the Materials Project"}, "ground_state": {"method": "r²SCAN+U", "program": "our DFT code", "energy_above_hull_meV_per_atom": 28, "magnetic_order": "antiferromagnetic"}, "notes_on_the_results": {"notes": ["The remaining notes are on the crystal's structure and ground state.", "The lowest calculated mixture of competing phases rests on the fitted energy of W, with which that metal's compounds are usually off by 0.1 eV for each of its atoms, and seldom by over 0.3. Alloys and other metal-rich compounds of W are left out in r²SCAN+U, and one of them might lower the mixture."]}, "run_times": {"this_property": ["Our DFT code, r²SCAN+U single point with Bader charges (40 atoms, 80 k-points, spin-polarised): 3.7 min on 16 vCPUs (AMD EPYC)."]}}